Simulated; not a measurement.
{"material": "amorphous SiO₂/largely crystalline HfO₂ with an oxide layer of 50% Tm and 50% Zr", "family": "dipole layers between amorphous silica and largely crystalline hafnia", "design": {"dopant": "Tm", "codopant": "Zr", "share": 50}, "added_cations_1e14_per_cm2": {"Tm": 3.63, "Zr": 3.63}, "method": "Learned potentials made this structure. NEP89 quenched the two films, and PET-MAD relaxed them, and then, with every mass set to 25 u, melted the middle of the stack at 5000 K, held it at 3200 K for 4.5 ps, cooled it to 1400 K in 9 ps and then to 100 K, and relaxed it. r²SCAN in our DFT code at 500 eV (PAW, Γ point, dipole correction) then relaxed it for up to 12 steps, towards 0.12 eV/Å. Atoms tagged 0 stayed where the potentials put them, and those tagged 2 moved as one body. The undoped stacks' and crystalline oxides' values were calculated beforehand in our DFT code, with the same PAW files. A threshold shift is the vacuum step of a blank, which is the same stack with a layer of HfO₂, less this stack's. The learned potential is poor for open 4f shells, so it melted Lu in place of Tm, and only the DFT relaxation tells the two apart. There Tm is trivalent, with its 4f electrons held in the core, so their levels are left out of the gap.", "check_against_measurements": "This method missed its check: for six elements, differences between mean shifts were 0.32 V off, where 0.25 was allowed and predicting no change gives 0.44. That supports a large change's direction, and not its size. The other quantities are unchecked. No measured shift was compared for Tm. No measured shift was compared for Zr.", "limits": "There is no silicon channel, gate metal or fixed charge, and the layer was put at the interface by hand. The potentials have no explicit long-range electrostatics. PET-MAD's energies favour large dipoles more than r²SCAN's do, so it probably exaggerates differences between layers. The slab's free faces can set its gap. The melt's height is fixed by an assumed volume for each oxide, which the added thickness mostly repeats.", "note": "This is one small glass. Its step scatters from glass to glass by 0.6 to 1.2 V, depending on the layer, so only the mean of many is a prediction. A state's shares are as our DFT code divides it among the atoms, and another division would give other shares.", "caution": "Some of these results are doubtful; see the notes after them.", "zero_of_the_shifts": "The blank only adds HfO₂ to HfO₂, which should shift nothing, yet its vacuum step lies 0.26 ± 0.05 V from that of the stack with no layer, for an unknown cause. So the zero of these shifts is unsure by about that much, and those from the blank were mostly more negative than the measured ones. This layer's mean shift is negative from the blank and positive from the stack with no layer, so the calculation doesn't show which way it moves a threshold.", "threshold_shift_of_all_cells_V": {"mean": -0.135, "standard_error": 0.071, "cells": 128, "mean_from_the_stack_with_no_layer": 0.13}, "r2SCAN": {"vacuum_step_hafnia_less_silica_eV": -1.02, "slab_gap_eV": 4.01, "highest_filled_state_shares": {"O": 0.95, "Si": 0.01, "Hf": 0.03, "Tm": 0.01, "Zr": 0.0}, "lowest_empty_state_shares": {"O": 0.3, "Si": 0.02, "Hf": 0.05, "Tm": 0.01, "Zr": 0.62}, "threshold_shift_V": -0.151, "largest_force_left_eV_per_angstrom": 0.11, "dopants": {"Tm": {"effective_coordination_number": 5.13, "oxygen_bond_angstrom": 2.183, "share_of_its_oxygens_on_Si": 0.57, "share_of_its_oxygens_on_Hf": 0.33}, "Zr": {"effective_coordination_number": 4.86, "oxygen_bond_angstrom": 2.061, "share_of_its_oxygens_on_Si": 0.32, "share_of_its_oxygens_on_Hf": 0.63}}, "Si_O_Si_bridges": 41, "oxygens_on_one_Si": 14, "O_O_bonds": 0}, "structure_from_the_learned_potentials": {"cell_angstrom": [10.5, 10.5, 29.0], "elements": "O O O O O Si Si O O O O O O O Si O O Si O O O Si Si Si Si O O Si O O O Si O Si O O O O O O O Si O O O Si O Si O O Si Si O O Si O Si O O Si Si O O O Si O Si O O Si O Si Hf Hf Hf Hf Hf O O O O Hf O O Hf O Hf Hf Hf O O O O Hf O Hf O O O O O O O O O O O O O O O Hf Hf O Hf O Hf O O O Hf O Hf O O O O Hf O Hf O Hf Hf Hf O O O O O O O O O Hf O O Tm Tm O Zr O Zr Zr Tm O Tm O O O O O O O Zr O O", "tags": "1110111100111110000111101000101100000110110110000100000100101100011000012121212121222121221112221112222122112112122122121111221111112122122122111111111111111111111111", "positions_angstrom": [[3.768, 8.997, 12.856], [2.674, 7.826, 10.682], [2.308, 4.593, 10.033], [6.349, 4.383, 5.811], [6.949, 8.932, 9.405], [3.628, 7.671, 12.006], [2.117, 6.608, 14.453], [4.961, 6.727, 11.488], [3.03, 7.819, 6.163], [0.044, 4.913, 8.541], [10.441, 0.316, 9.964], [9.55, 5.291, 11.738], [7.883, 9.949, 11.853], [6.933, 4.879, 11.164], [1.193, 0.632, 10.943], [4.617, 9.996, 6.332], [5.6, 1.878, 5.817], [1.66, 4.864, 8.598], [2.139, 3.711, 7.565], [3.166, 6.501, 13.116], [7.536, 7.417, 11.427], [6.689, 2.163, 12.026], [2.499, 8.966, 9.495], [7.954, 4.515, 6.075], [6.452, 6.401, 10.844], [3.749, 8.804, 8.512], [10.024, 2.492, 7.497], [2.183, 3.877, 5.944], [6.389, 2.118, 10.418], [4.959, 3.397, 7.891], [8.754, 4.766, 14.398], [8.497, 4.244, 11.234], [3.728, 3.622, 5.515], [8.817, 10.15, 6.211], [9.662, 0.844, 5.48], [1.021, 2.878, 5.349], [1.15, 9.013, 8.51], [6.873, 1.254, 13.442], [6.319, 6.418, 9.247], [2.187, 6.271, 8.003], [1.159, 7.835, 14.013], [2.662, 3.202, 10.792], [5.723, 0.973, 8.29], [9.409, 8.529, 9.998], [2.496, 10.385, 10.265], [6.803, 7.678, 8.362], [1.872, 5.429, 5.536], [10.202, 9.527, 8.994], [5.679, 7.827, 7.193], [1.391, 2.232, 10.75], [5.149, 3.364, 6.263], [10.038, 2.383, 5.869], [9.385, 9.998, 7.713], [8.171, 4.303, 7.691], [5.798, 0.552, 6.708], [3.925, 2.486, 10.049], [9.48, 3.697, 8.439], [8.848, 3.365, 5.329], [8.134, 2.966, 12.266], [4.233, 8.568, 6.998], [7.965, 8.837, 10.719], [8.953, 3.4, 9.927], [7.244, 10.468, 6.328], [8.555, 5.945, 5.559], [9.135, 7.288, 6.278], [2.885, 3.635, 12.328], [5.261, 2.286, 9.146], [8.223, 7.359, 7.637], [0.26, 7.228, 6.456], [1.817, 6.752, 6.491], [8.934, 8.699, 5.476], [7.237, 5.142, 14.98], [0.866, 1.291, 23.235], [5.152, 4.774, 19.557], [3.46, 3.041, 22.15], [4.991, 8.284, 19.462], [8.708, 6.541, 22.127], [3.936, 4.663, 17.909], [2.344, 4.79, 21.854], [6.226, 8.198, 17.803], [7.589, 4.792, 21.842], [0.228, 1.393, 16.341], [4.831, 3.045, 23.623], [7.273, 10.036, 23.66], [6.125, 1.29, 23.246], [6.308, 5.721, 13.832], [3.461, 6.543, 22.147], [7.526, 6.576, 18.083], [8.706, 10.041, 22.126], [2.017, 3.039, 23.671], [4.074, 3.864, 14.736], [6.194, 6.556, 19.688], [8.897, 10.039, 20.061], [6.126, 4.791, 23.243], [10.075, 3.041, 23.602], [0.87, 4.789, 23.237], [1.854, 2.824, 16.246], [7.399, 6.203, 16.14], [1.21, 1.592, 18.354], [4.87, 1.297, 21.664], [4.871, 8.291, 21.663], [7.274, 6.541, 23.658], [2.016, 6.542, 23.663], [3.694, 10.151, 19.993], [7.59, 8.29, 21.839], [10.118, 1.294, 21.645], [0.935, 9.784, 19.361], [8.78, 8.071, 14.0], [10.118, 8.295, 21.647], [3.891, 1.273, 17.9], [8.789, 8.305, 17.938], [6.127, 8.289, 23.242], [10.015, 8.311, 19.518], [7.274, 3.042, 23.66], [0.869, 8.292, 23.234], [9.01, 4.98, 18.039], [3.459, 10.044, 22.146], [4.83, 10.044, 23.618], [6.527, 4.688, 18.024], [2.015, 10.042, 23.667], [2.744, 3.066, 18.108], [8.891, 6.603, 20.037], [10.169, 1.023, 19.533], [1.414, 4.398, 18.692], [10.076, 6.542, 23.601], [4.83, 6.543, 23.623], [3.709, 2.988, 19.981], [7.402, 9.922, 17.678], [9.358, 0.58, 17.735], [2.54, 10.203, 18.184], [9.083, 2.756, 16.457], [10.26, 5.044, 19.502], [8.707, 3.042, 22.127], [5.24, 1.302, 19.515], [2.342, 1.294, 21.852], [10.118, 4.79, 21.649], [9.234, 2.942, 19.762], [2.345, 8.295, 21.853], [4.868, 4.796, 21.664], [3.704, 6.501, 19.96], [10.074, 10.047, 23.6], [7.589, 1.291, 21.848], [0.765, 6.836, 19.025], [8.681, 2.644, 14.514], [3.36, 1.348, 14.292], [9.342, 0.617, 14.814], [2.604, 6.389, 18.009], [4.684, 4.922, 12.936], [6.96, 9.998, 15.738], [5.108, 2.19, 14.598], [1.237, 5.23, 14.227], [2.047, 3.275, 14.267], [7.767, 3.165, 18.159], [9.866, 6.387, 13.497], [1.073, 0.215, 12.477], [2.169, 9.885, 14.003], [2.734, 6.66, 15.895], [5.393, 2.915, 12.663], [6.2, 10.017, 19.474], [0.202, 2.56, 14.311], [6.697, 1.425, 17.864], [6.329, 3.017, 19.84], [6.8, 3.495, 15.248], [8.026, 9.8, 14.035], [1.606, 10.362, 16.24], [3.438, 8.434, 18.065]]}, "structure_after_r2SCAN": {"cell_angstrom": [10.5, 10.5, 29.0], "elements": "O O O O O Si Si O O O O O O O Si O O Si O O O Si Si Si Si O O Si O O O Si O Si O O O O O O O Si O O O Si O Si O O Si Si O O Si O Si O O Si Si O O O Si O Si O O Si O Si Hf Hf Hf Hf Hf O O O O Hf O O Hf O Hf Hf Hf O O O O Hf O Hf O O O O O O O O O O O O O O O Hf Hf O Hf O Hf O O O Hf O Hf O O O O Hf O Hf O Hf Hf Hf O O O O O O O O O Hf O O Tm Tm O Zr O Zr Zr Tm O Tm O O O O O O O Zr O O", "tags": "1110111100111110000111101000101100000110110110000100000100101100011000012121212121222121221112221112222122112112122122121111221111112122122122111111111111111111111111", "positions_angstrom": [[3.785, 8.892, 12.802], [2.64, 7.798, 10.632], [2.325, 4.598, 10.023], [6.349, 4.383, 5.811], [6.939, 8.928, 9.391], [3.616, 7.59, 11.926], [2.066, 6.499, 14.29], [4.946, 6.668, 11.416], [3.03, 7.819, 6.163], [0.044, 4.913, 8.541], [10.406, 0.298, 9.972], [9.487, 5.211, 11.652], [7.817, 9.915, 11.795], [6.881, 4.802, 11.076], [1.182, 0.638, 10.899], [4.617, 9.996, 6.332], [5.6, 1.878, 5.817], [1.66, 4.864, 8.598], [2.139, 3.711, 7.565], [3.096, 6.391, 12.957], [7.531, 7.359, 11.375], [6.631, 2.078, 11.99], [2.492, 8.962, 9.481], [7.954, 4.515, 6.075], [6.44, 6.341, 10.802], [3.749, 8.804, 8.512], [10.024, 2.492, 7.497], [2.183, 3.877, 5.944], [6.36, 2.082, 10.385], [4.959, 3.397, 7.891], [8.713, 4.66, 14.303], [8.431, 4.16, 11.176], [3.728, 3.622, 5.515], [8.817, 10.15, 6.211], [9.662, 0.844, 5.48], [1.021, 2.878, 5.349], [1.15, 9.013, 8.51], [6.808, 1.174, 13.402], [6.321, 6.399, 9.207], [2.187, 6.271, 8.003], [1.113, 7.732, 13.853], [2.629, 3.163, 10.718], [5.723, 0.973, 8.29], [9.41, 8.503, 9.98], [2.488, 10.386, 10.239], [6.803, 7.678, 8.362], [1.872, 5.429, 5.536], [10.202, 9.527, 8.994], [5.679, 7.827, 7.193], [1.34, 2.229, 10.619], [5.149, 3.364, 6.263], [10.038, 2.383, 5.869], [9.385, 9.998, 7.713], [8.171, 4.303, 7.691], [5.798, 0.552, 6.708], [3.893, 2.45, 9.996], [9.48, 3.697, 8.439], [8.848, 3.365, 5.329], [8.066, 2.896, 12.213], [4.233, 8.568, 6.998], [7.96, 8.79, 10.687], [8.933, 3.312, 9.891], [7.244, 10.468, 6.328], [8.555, 5.945, 5.559], [9.135, 7.288, 6.278], [2.849, 3.525, 12.259], [5.246, 2.276, 9.128], [8.223, 7.359, 7.637], [0.26, 7.228, 6.456], [1.817, 6.752, 6.491], [8.934, 8.699, 5.476], [7.193, 5.043, 14.856], [0.715, 1.125, 23.013], [5.011, 4.628, 19.344], [3.31, 2.875, 21.928], [4.848, 8.131, 19.256], [8.558, 6.375, 21.905], [3.802, 4.492, 17.692], [2.193, 4.624, 21.632], [6.104, 8.056, 17.631], [7.438, 4.626, 21.62], [0.119, 1.232, 16.175], [4.68, 2.879, 23.401], [7.122, 9.869, 23.438], [5.974, 1.123, 23.024], [6.299, 5.605, 13.674], [3.31, 6.377, 21.925], [7.401, 6.44, 17.932], [8.556, 9.875, 21.904], [1.867, 2.873, 23.449], [3.998, 3.76, 14.645], [6.043, 6.408, 19.516], [8.741, 9.873, 19.83], [5.975, 4.625, 23.021], [9.925, 2.875, 23.38], [0.719, 4.622, 23.015], [1.741, 2.654, 16.081], [7.324, 6.133, 15.982], [1.097, 1.428, 18.193], [4.72, 1.131, 21.442], [4.72, 8.125, 21.441], [7.124, 6.375, 23.436], [1.865, 6.375, 23.442], [3.554, 10.007, 19.782], [7.439, 8.124, 21.617], [9.967, 1.128, 21.423], [0.796, 9.617, 19.158], [8.731, 8.004, 13.928], [9.968, 8.129, 21.425], [3.773, 1.116, 17.684], [8.674, 8.152, 17.731], [5.976, 8.122, 23.02], [9.891, 8.146, 19.307], [7.123, 2.876, 23.438], [0.719, 8.126, 23.012], [8.876, 4.823, 17.825], [3.308, 9.878, 21.924], [4.679, 9.878, 23.396], [6.386, 4.568, 17.821], [1.864, 9.876, 23.445], [2.621, 2.904, 17.92], [8.742, 6.443, 19.813], [10.029, 0.855, 19.325], [1.284, 4.233, 18.498], [9.926, 6.376, 23.379], [4.679, 6.377, 23.401], [3.576, 2.82, 19.772], [7.292, 9.772, 17.549], [9.249, 0.392, 17.531], [2.419, 10.048, 18.01], [9.019, 2.606, 16.336], [10.12, 4.876, 19.282], [8.556, 2.876, 21.905], [5.113, 1.161, 19.306], [2.192, 1.127, 21.63], [9.967, 4.623, 21.427], [9.094, 2.781, 19.539], [2.194, 8.129, 21.631], [4.718, 4.63, 21.442], [3.55, 6.336, 19.736], [9.923, 9.881, 23.378], [7.438, 1.124, 21.626], [0.598, 6.663, 18.764], [8.606, 2.542, 14.4], [3.322, 1.235, 14.207], [9.273, 0.514, 14.673], [2.468, 6.223, 17.802], [4.633, 4.82, 12.842], [6.846, 9.894, 15.615], [5.042, 2.094, 14.564], [1.189, 5.121, 14.116], [1.965, 3.134, 14.139], [7.624, 3.04, 17.958], [9.806, 6.316, 13.412], [1.094, 0.246, 12.437], [2.156, 9.778, 13.926], [2.743, 6.596, 15.698], [5.332, 2.816, 12.613], [6.058, 9.873, 19.298], [0.108, 2.481, 14.155], [6.574, 1.282, 17.676], [6.199, 2.882, 19.631], [6.747, 3.42, 15.172], [7.93, 9.705, 13.951], [1.506, 10.207, 16.066], [3.302, 8.282, 17.868]]}, "notes_on_the_results": {"known_limit": "Where our DFT code holds a lanthanide's 4f shell in the core, it uses pslibrary's PAW files with an added f projector. That projector was set by agreement with VASP, so a repeat in VASP isn't wholly independent. "}, "run_times": ["melt and quench of 2 cells with the learned potential PET-MAD, 64 runs (166 atoms): 2,627 to 6,850 s each on 4 vCPUs (AMD EPYC, Intel Xeon).", "r²SCAN relaxation in our DFT code, 128 runs (166 atoms): 137 to 1,995 s each on 16 vCPUs (AMD EPYC, Intel Xeon).", "HSE06 single point in our DFT code, 4 runs (166 atoms): 693 to 1,357 s each on 16 vCPUs (AMD EPYC, Intel Xeon)."]}